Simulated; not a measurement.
{"material": "amorphous Sb₅₀S₂₈Te₂₂", "family": "selector and phase-change alloys", "design": {"base": "Sb", "second": "S", "second_percent": 28, "third": "Te", "third_percent": 22, "fourth": null, "fourth_percent": 0}, "nominal_atomic_percent": {"S": 28.0, "Sb": 50.0, "Te": 22.0}, "method": "One cell of this glass, which learned potentials quenched from the melt and DFT then relaxed. One cell's values scatter about the glass's. The melts were cooled under a load, which was chosen to bring six trial glasses near their measured densities. So fast a quench leaves more disorder than a real glass has, and the composition may really crystallise or unmix. VASP then calculated the cells in r²SCAN+rVV10 at one k-point, without spin. A cell counts as relaxed if no force is over 0.15 eV/Å. A learned potential proposes how the ions follow a strain or a field, and directions in which it slides are pinned. That can leave one cell's modulus a fifth too high. The moduli are Voigt's averages, an upper bound. Neighbours are counted within 0.4 Å of the sum of their covalent radii but not across four-membered rings, and their means are over the atoms. The mean bond length averages each kind of bond's median. The formation energy is from the elements' crystals and molecules, whose runs had their own cutoff and k-meshes, with no correction. The electrons' responses are plain r²SCAN's. The spectrum is of independent electrons on a finer mesh, with the empty bands raised by HSE06's shift. Tauc's line is fitted where α is 100,000 to 400,000 per cm. The index is at 1550 nm, from that spectrum alone. The index leaves out the defects' absorption, below the Tauc gap or under 0.25 eV in r²SCAN. A nearly gapless cell's index can be a fifth from the others'.", "check_against_measurements": {"summary": "Against measurements on chalcogenide films and glasses, this method's mean error, and its root-mean-square error in a change, were: density 3% low and 4% (32 cases, and 1 with no value); Young's modulus 14% low and 20% (32 cases); index 7% high and 11% (18 cases); dielectric constant κ 4% high and 24% (8 cases, and 2 with no value); Tauc gap 22% low and 29% (27 cases). Over amorphous materials of all sorts, they were 1% high and 2% for 50 bond lengths, and 1% high and 13% for 53 coordination numbers. Between like materials the Tauc gap did no better than predicting no change. There were too few cases to judge dielectric constant κ. No formation energy or thermal conductivity was compared.", "properties": {"density": {"bar": "met", "least_change_taken_as_resolved": "10%"}, "Young's modulus": {"bar": "missed, with an error in a change of 20%, against a bar of 13% and 44% for predicting no change", "least_change_taken_as_resolved": "22%"}, "refractive index": {"bar": "missed, with an error in a change of 11%, against a bar of 3.5% and 22% for predicting no change", "least_change_taken_as_resolved": "13%"}, "mean bond length": {"bar": "missed, with an error in a change of 2.7% among films, against a bar of 2% and 22% for predicting no change", "least_change_taken_as_resolved": "4%"}, "mean coordination number": {"bar": "missed, with an error in a change of 13% (15% among films), against a bar of 10% and 69% for predicting no change", "least_change_taken_as_resolved": "17%"}}, "failed": {"Tauc gap, between like materials": "an error in a change of 29%, against a bar of 9% and 24% for predicting no change"}}, "atoms_in_the_cell": {"S": 28, "Sb": 50, "Te": 22}, "density_g_per_cm3": 5.194, "youngs_modulus_gpa": 23.103, "mean_coordination": 2.6, "mean_bond_length_angstrom": 2.725, "formation_energy_ev_per_atom": -0.065, "bulk_modulus_gpa": 18.161, "shear_modulus_gpa": 8.969, "failures": [], "structure_from_the_learned_potential": {"cubic_cell_side_angstrom": 14.438, "positions_angstrom": {"S": [[9.873, 4.416, 11.76], [0.912, 3.423, 3.732], [8.859, 0.937, 12.458], [11.81, 1.926, 4.074], [13.608, 8.511, 12.698], [13.005, 11.072, 9.954], [4.544, 7.574, 10.242], [13.506, 8.634, 6.528], [9.422, 11.325, 5.115], [7.401, 10.345, 10.143], [12.242, 0.797, 11.595], [3.363, 5.693, 2.156], [9.276, 8.664, 3.102], [10.567, 9.867, 8.304], [5.112, 13.884, 2.021], [1.669, 13.377, 0.29], [1.713, 9.853, 11.158], [12.896, 5.15, 13.947], [9.774, 2.362, 7.048], [6.975, 6.604, 1.12], [10.455, 3.06, 0.994], [4.139, 4.144, 11.539], [12.325, 12.243, 6.571], [5.66, 11.573, 6.157], [3.696, 11.073, 2.573], [14.273, 0.924, 6.747], [5.628, 13.54, 10.644], [13.502, 1.117, 1.146]], "Sb": [[7.407, 3.403, 6.512], [4.91, 9.4, 8.598], [13.529, 13.392, 8.428], [1.392, 0.882, 1.909], [10.349, 13.522, 5.898], [9.799, 10.773, 0.513], [11.055, 8.18, 6.422], [8.219, 10.67, 7.663], [2.798, 9.113, 14.191], [4.384, 4.562, 8.764], [5.044, 9.854, 12.545], [1.358, 5.068, 0.711], [0.033, 7.449, 2.678], [10.934, 0.125, 13.605], [1.358, 11.357, 1.593], [6.477, 7.425, 11.831], [5.345, 13.872, 7.005], [7.45, 12.227, 3.789], [7.137, 0.821, 5.199], [9.757, 2.257, 10.503], [6.17, 2.86, 12.172], [9.277, 2.128, 2.914], [3.057, 1.983, 9.093], [7.892, 12.581, 11.176], [11.534, 3.677, 5.955], [1.889, 5.538, 4.39], [2.184, 6.655, 12.867], [3.264, 8.423, 2.536], [2.881, 11.251, 5.094], [0.105, 1.415, 12.478], [10.094, 8.765, 10.604], [4.622, 0.45, 12.543], [12.7, 3.307, 2.179], [1.937, 6.114, 9.015], [12.337, 4.726, 11.622], [12.616, 2.08, 8.152], [12.688, 7.42, 10.566], [5.033, 1.549, 3.343], [6.097, 5.455, 3.115], [0.278, 9.439, 8.723], [1.99, 2.417, 6.419], [9.417, 6.599, 1.721], [13.02, 9.728, 3.867], [7.109, 9.592, 2.363], [12.513, 7.696, 0.259], [8.605, 6.489, 9.498], [3.625, 11.41, 10.447], [4.819, 5.638, 13.445], [6.646, 0.066, 0.208], [14.406, 11.47, 11.955]], "Te": [[0.635, 3.074, 10.16], [10.808, 11.879, 12.545], [2.729, 8.171, 7.136], [0.417, 4.871, 6.993], [6.767, 2.847, 1.395], [8.753, 4.925, 4.326], [4.408, 4.32, 5.798], [2.708, 2.527, 14.431], [5.58, 8.21, 4.351], [9.527, 8.092, 13.569], [7.544, 7.656, 7.162], [11.191, 5.927, 8.175], [6.851, 11.602, 13.819], [7.061, 2.401, 9.538], [9.459, 13.542, 2.052], [3.109, 14.127, 5.175], [12.588, 10.667, 1.15], [1.366, 13.81, 10.948], [12.088, 6.294, 3.7], [0.221, 12.128, 4.147], [8.815, 13.57, 8.321], [1.53, 11.88, 7.834]]}}, "structure_relaxed_by_dft": {"cubic_cell_side_angstrom": 14.629, "positions_angstrom": {"S": [[10.211, 4.247, 11.852], [0.693, 3.577, 3.735], [9.019, 0.823, 12.499], [11.929, 2.037, 4.036], [13.788, 8.522, 12.781], [13.246, 11.373, 10.201], [4.716, 7.59, 10.255], [13.626, 8.44, 6.528], [9.7, 11.385, 5.362], [7.324, 10.413, 10.233], [12.445, 0.685, 11.688], [3.248, 5.746, 2.199], [9.296, 8.912, 3.085], [10.823, 9.941, 8.437], [5.293, 13.994, 2.077], [1.704, 13.874, 0.431], [1.743, 9.831, 11.092], [13.166, 5.133, 14.002], [9.671, 2.544, 7.031], [6.841, 6.819, 1.306], [10.607, 3.055, 0.886], [4.363, 4.16, 11.714], [12.537, 12.482, 6.959], [6.016, 11.882, 6.267], [3.455, 11.239, 2.517], [14.481, 0.825, 6.682], [5.683, 13.789, 10.823], [13.721, 1.372, 1.198]], "Sb": [[7.374, 3.573, 6.464], [5.202, 9.544, 8.773], [13.929, 13.407, 8.765], [1.408, 1.2, 2.018], [10.984, 14.355, 6.578], [9.909, 10.893, 0.483], [11.118, 8.106, 6.566], [8.531, 10.938, 7.556], [2.394, 9.155, 14.314], [4.347, 4.546, 8.756], [4.873, 9.866, 12.923], [1.351, 5.113, 0.617], [0.338, 7.764, 2.526], [11.091, 0.102, 13.713], [1.196, 11.772, 1.554], [6.498, 7.622, 11.925], [5.634, 14.157, 7.075], [7.803, 12.38, 4.119], [7.264, 1.005, 5.14], [10.004, 2.103, 10.572], [6.439, 2.917, 12.288], [9.488, 1.943, 2.78], [3.027, 1.961, 9.125], [7.789, 12.582, 11.398], [11.58, 3.672, 5.954], [1.744, 5.653, 4.36], [2.286, 6.661, 12.953], [3.209, 8.556, 2.365], [2.777, 11.586, 5.039], [0.141, 1.234, 12.641], [10.26, 8.962, 10.696], [4.834, 0.525, 12.723], [12.779, 3.484, 2.124], [1.892, 6.091, 9.083], [12.622, 4.74, 11.662], [12.605, 1.811, 7.954], [12.811, 7.5, 10.676], [5.126, 1.54, 3.278], [6.088, 5.968, 3.507], [0.267, 9.457, 8.561], [1.795, 2.429, 6.505], [9.327, 6.84, 1.757], [13.065, 9.472, 3.883], [7.072, 9.9, 2.608], [12.753, 7.698, 0.223], [8.792, 6.602, 9.782], [3.742, 11.325, 10.704], [4.941, 5.737, 13.556], [6.8, 0.01, 0.232], [0.127, 11.476, 12.132]], "Te": [[0.684, 2.924, 10.389], [10.939, 12.033, 12.745], [2.655, 8.233, 7.33], [0.267, 4.822, 7.182], [6.926, 2.741, 1.29], [8.728, 5.128, 4.462], [4.284, 4.428, 5.847], [2.642, 2.671, 14.506], [5.824, 8.563, 4.76], [9.787, 8.218, 13.814], [7.623, 7.692, 7.526], [11.286, 5.894, 8.346], [6.721, 11.626, 14.05], [7.315, 2.516, 9.666], [9.818, 13.705, 2.222], [3.317, 14.376, 5.281], [12.649, 10.593, 1.182], [1.624, 13.815, 11.29], [12.01, 6.709, 3.741], [0.19, 12.374, 4.146], [8.975, 13.718, 8.546], [1.619, 11.95, 7.887]]}}, "run_times": ["melt and quench on a learned NEP in LAMMPS, and an anneal on PET-MAD-S 1.6, 6 runs (100 atoms): 879 to 1,109 s each on 4 vCPUs (AMD EPYC).", "r²SCAN+rVV10 relaxation in VASP, 6 runs (100 atoms): 1,063 to 1,479 s each on 16 vCPUs (AMD EPYC, Intel Xeon).", "r²SCAN response to a field in VASP, with no result, 2 runs: 6,597 to 9,078 s each on 16 vCPUs (AMD EPYC).", "r²SCAN+rVV10 elastic constants in VASP, 6 runs (100 atoms): 1,100 to 3,497 s each on 16 vCPUs (AMD EPYC, Intel Xeon).", "HSE06 levels in VASP, 4 runs (100 atoms): 159 to 225 s each on 16 vCPUs (AMD EPYC, Intel Xeon).", "r²SCAN optical spectrum in VASP, 4 runs (100 atoms): 508 to 716 s each on 16 vCPUs (AMD EPYC, Intel Xeon).", "r²SCAN response to a field in VASP, 2 runs (100 atoms): 4,862 to 5,898 s each on 16 vCPUs (AMD EPYC, Intel Xeon).", "r²SCAN+rVV10 force constants in VASP, 2 runs (100 atoms): 653 to 887 s each on 16 vCPUs (AMD EPYC)."]}